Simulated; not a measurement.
{"material": "amorphous Ge₃₈Sb₂₇Se₃₅", "family": "selector and phase-change alloys", "design": {"base": "Ge", "second": "Sb", "second_percent": 27, "third": "Se", "third_percent": 35, "fourth": null, "fourth_percent": 0}, "nominal_atomic_percent": {"Ge": 38.0, "Sb": 27.0, "Se": 35.0}, "method": "One cell of this glass, which learned potentials quenched from the melt and DFT then relaxed. One cell's values scatter about the glass's. The melts were cooled under a load, which was chosen to bring six trial glasses near their measured densities. So fast a quench leaves more disorder than a real glass has, and the composition may really crystallise or unmix. VASP then calculated the cells in r²SCAN+rVV10 at one k-point, without spin. A cell counts as relaxed if no force is over 0.15 eV/Å. A learned potential proposes how the ions follow a strain or a field, and directions in which it slides are pinned. That can leave one cell's modulus a fifth too high. The moduli are Voigt's averages, an upper bound. Neighbours are counted within 0.4 Å of the sum of their covalent radii but not across four-membered rings, and their means are over the atoms. The mean bond length averages each kind of bond's median. The formation energy is from the elements' crystals and molecules, whose runs had their own cutoff and k-meshes, with no correction. The electrons' responses are plain r²SCAN's. The spectrum is of independent electrons on a finer mesh, with the empty bands raised by HSE06's shift. Tauc's line is fitted where α is 100,000 to 400,000 per cm. The index is at 1550 nm, from that spectrum alone. The index leaves out the defects' absorption, below the Tauc gap or under 0.25 eV in r²SCAN. A nearly gapless cell's index can be a fifth from the others'.", "check_against_measurements": {"summary": "Against measurements on chalcogenide films and glasses, this method's mean error, and its root-mean-square error in a change, were: density 3% low and 4% (32 cases, and 1 with no value); Young's modulus 14% low and 20% (32 cases); index 7% high and 11% (18 cases); dielectric constant κ 4% high and 24% (8 cases, and 2 with no value); Tauc gap 22% low and 29% (27 cases). Over amorphous materials of all sorts, they were 1% high and 2% for 50 bond lengths, and 1% high and 13% for 53 coordination numbers. Between like materials the Tauc gap did no better than predicting no change. There were too few cases to judge dielectric constant κ. No formation energy or thermal conductivity was compared.", "properties": {"density": {"bar": "met", "least_change_taken_as_resolved": "10%"}, "Young's modulus": {"bar": "missed, with an error in a change of 20%, against a bar of 13% and 44% for predicting no change", "least_change_taken_as_resolved": "22%"}, "refractive index": {"bar": "missed, with an error in a change of 11%, against a bar of 3.5% and 22% for predicting no change", "least_change_taken_as_resolved": "13%"}, "mean bond length": {"bar": "missed, with an error in a change of 2.7% among films, against a bar of 2% and 22% for predicting no change", "least_change_taken_as_resolved": "4%"}, "mean coordination number": {"bar": "missed, with an error in a change of 13% (15% among films), against a bar of 10% and 69% for predicting no change", "least_change_taken_as_resolved": "17%"}}, "failed": {"Tauc gap, between like materials": "an error in a change of 29%, against a bar of 9% and 24% for predicting no change"}}, "atoms_in_the_cell": {"Ge": 39, "Sb": 28, "Se": 36}, "density_g_per_cm3": 5.186, "youngs_modulus_gpa": 29.224, "mean_coordination": 3.107, "mean_bond_length_angstrom": 2.585, "formation_energy_ev_per_atom": -0.029, "refractive_index": 4.266, "tauc_gap_ev": 0.694, "bulk_modulus_gpa": 22.437, "shear_modulus_gpa": 11.39, "electronic_dielectric_constant": 14.652, "hse06_gap_between_levels_at_gamma_ev": 0.863, "failures": [], "structure_from_the_learned_potential": {"cubic_cell_side_angstrom": 14.181, "positions_angstrom": {"Ge": [[3.664, 9.564, 3.848], [3.946, 13.495, 5.074], [0.538, 9.959, 1.301], [2.217, 12.209, 8.03], [2.29, 9.018, 13.942], [4.617, 1.677, 5.354], [4.698, 7.908, 6.91], [8.802, 9.988, 9.234], [1.844, 1.588, 0.703], [1.491, 9.639, 5.013], [5.222, 12.816, 3.018], [4.302, 11.139, 11.76], [10.502, 7.217, 5.932], [11.852, 9.974, 3.798], [12.735, 3.11, 3.078], [1.051, 7.033, 13.099], [1.515, 13.383, 4.258], [12.582, 3.54, 6.955], [9.617, 9.055, 12.576], [2.214, 8.236, 6.887], [8.955, 0.894, 7.263], [10.615, 2.342, 10.445], [1.426, 6.088, 7.741], [0.734, 11.757, 5.906], [5.243, 7.132, 1.703], [11.11, 11.027, 1.623], [10.078, 13.264, 8.46], [11.934, 11.744, 8.054], [11.719, 6.265, 12.365], [9.894, 14.169, 10.736], [3.509, 8.32, 10.293], [11.339, 7.839, 8.919], [12.503, 11.638, 5.571], [6.939, 1.718, 12.537], [13.924, 5.681, 9.48], [3.774, 0.267, 11.985], [13.935, 5.908, 0.747], [14.027, 8.797, 3.383], [13.892, 0.109, 7.591]], "Sb": [[0.413, 6.178, 3.342], [13.35, 12.368, 12.486], [7.109, 7.126, 3.586], [13.681, 3.219, 0.565], [8.158, 4.379, 5.61], [6.029, 9.353, 5.12], [5.628, 5.335, 7.078], [13.997, 1.308, 4.912], [7.158, 2.116, 1.016], [0.507, 3.37, 10.559], [8.635, 3.881, 9.544], [1.137, 12.641, 1.66], [5.292, 6.255, 12.235], [7.062, 2.031, 4.386], [7.282, 13.891, 10.83], [5.059, 8.71, 13.77], [2.567, 5.074, 12.202], [11.579, 13.993, 4.568], [4.582, 0.818, 1.5], [12.568, 9.923, 13.819], [12.396, 13.322, 1.908], [6.923, 1.709, 8.755], [10.787, 1.166, 0.555], [3.747, 3.07, 7.495], [5.327, 4.746, 0.515], [13.551, 7.781, 11.136], [8.477, 11.184, 0.745], [12.281, 3.615, 12.154]], "Se": [[4.371, 11.91, 6.749], [4.96, 12.997, 13.45], [1.708, 9.4, 8.89], [1.886, 10.755, 12.282], [9.863, 8.812, 4.208], [11.723, 5.196, 8.657], [12.289, 5.225, 4.13], [8.635, 14.148, 1.334], [2.755, 4.142, 0.592], [7.66, 9.902, 11.285], [8.355, 8.565, 0.48], [3.156, 7.469, 2.781], [13.672, 12.529, 9.53], [1.993, 0.604, 8.062], [10.739, 12.93, 12.568], [11.096, 10.334, 9.85], [3.204, 5.901, 9.391], [10.454, 2.545, 2.755], [12.737, 1.925, 8.92], [5.436, 8.904, 8.909], [8.377, 3.608, 12.141], [8.168, 11.853, 7.936], [12.533, 8.278, 6.769], [1.745, 4.234, 6.258], [8.111, 14.058, 5.314], [9.573, 6.784, 11.58], [3.804, 11.161, 1.981], [5.553, 5.166, 4.459], [10.229, 2.768, 6.41], [3.528, 2.423, 3.374], [3.966, 12.989, 10.105], [8.925, 7.893, 8.007], [1.556, 0.8, 12.58], [11.641, 6.556, 0.548], [7.296, 11.514, 3.105], [4.775, 2.421, 11.702]]}}, "structure_relaxed_by_dft": {"cubic_cell_side_angstrom": 14.275, "positions_angstrom": {"Ge": [[3.707, 9.485, 3.841], [4.051, 13.244, 5.225], [0.599, 10.09, 1.212], [2.325, 11.792, 8.258], [2.21, 9.097, 13.805], [4.572, 1.405, 5.546], [4.916, 7.747, 6.742], [8.942, 10.112, 9.391], [1.726, 1.886, 0.687], [1.514, 9.538, 4.985], [5.295, 12.798, 3.108], [4.332, 11.269, 11.718], [10.638, 7.486, 5.862], [11.963, 10.206, 3.773], [12.452, 3.59, 3.458], [1.032, 7.036, 13.003], [1.668, 13.132, 4.442], [12.394, 3.505, 6.689], [9.61, 9.058, 12.755], [2.392, 7.992, 6.693], [8.865, 0.91, 7.461], [10.323, 2.465, 11.144], [1.542, 5.944, 7.709], [0.89, 11.571, 6.133], [5.126, 7.15, 1.536], [11.274, 11.341, 1.63], [10.227, 13.506, 8.643], [12.172, 12.072, 8.265], [11.78, 6.367, 12.271], [9.953, 0.034, 10.966], [3.655, 8.252, 10.18], [11.47, 8.051, 8.863], [12.742, 11.606, 5.764], [7.093, 1.586, 12.908], [14.014, 5.669, 9.337], [3.869, 0.306, 12.218], [13.987, 5.986, 0.618], [14.113, 8.947, 3.267], [14.14, 0.208, 7.328]], "Sb": [[0.129, 6.302, 3.265], [13.419, 12.704, 12.612], [7.263, 7.292, 3.096], [13.507, 3.307, 0.561], [8.034, 4.554, 5.349], [6.172, 9.308, 4.95], [5.472, 5.095, 6.645], [0.307, 1.127, 4.777], [7.08, 1.97, 1.33], [0.336, 3.182, 10.245], [8.774, 3.928, 9.604], [1.596, 12.565, 1.786], [5.227, 6.214, 12.288], [7.006, 1.954, 4.533], [7.361, 13.949, 11.067], [4.935, 8.742, 13.701], [2.561, 5.028, 12.169], [12.02, 14.11, 4.801], [4.481, 0.66, 1.619], [12.721, 10.17, 13.877], [12.603, 13.654, 2.032], [6.894, 1.734, 9.05], [10.774, 1.365, 0.906], [3.407, 2.631, 7.668], [5.256, 4.681, 0.499], [13.657, 7.77, 11.008], [8.606, 11.42, 0.779], [12.494, 3.731, 12.132]], "Se": [[4.478, 11.598, 6.855], [4.925, 12.968, 13.618], [1.848, 9.213, 8.687], [1.869, 10.842, 12.156], [9.897, 9.203, 4.257], [11.88, 5.38, 8.282], [11.865, 5.971, 3.748], [8.735, 14.217, 1.698], [2.658, 4.338, 0.6], [7.693, 9.977, 11.397], [8.412, 8.753, 0.75], [3.148, 7.36, 2.834], [13.792, 12.825, 9.934], [1.97, 0.594, 8.467], [10.791, 13.072, 12.782], [11.272, 10.44, 9.962], [3.296, 5.797, 9.388], [10.207, 2.88, 2.968], [12.817, 1.96, 8.619], [5.634, 8.653, 8.816], [8.536, 3.522, 12.499], [8.329, 12.027, 8.135], [12.642, 8.638, 6.746], [1.663, 4.016, 6.265], [8.277, 14.163, 5.433], [9.599, 6.871, 11.54], [3.928, 11.094, 1.959], [5.658, 5.093, 4.04], [9.84, 3.11, 7.041], [3.468, 2.168, 3.558], [4.116, 13.309, 10.255], [9.038, 8.102, 8.048], [1.637, 0.968, 12.666], [11.705, 6.697, 0.344], [7.382, 11.586, 3.164], [4.964, 2.438, 12.064]]}}, "run_times": ["melt and quench on a learned NEP in LAMMPS, and an anneal on PET-MAD-S 1.6, 6 runs (97 to 103 atoms): 884 to 1,270 s each on 4 vCPUs (AMD EPYC).", "r²SCAN+rVV10 relaxation in VASP, 6 runs (97 to 103 atoms): 496 to 1,833 s each on 16 vCPUs (AMD EPYC, Intel Xeon).", "r²SCAN response to a field in VASP, with no result, 3 runs: 51 to 5,149 s each on 16 vCPUs (AMD EPYC, Intel Xeon).", "r²SCAN+rVV10 elastic constants in VASP, 6 runs (97 to 103 atoms): 599 to 1,371 s each on 16 vCPUs (AMD EPYC).", "HSE06 levels in VASP, 4 runs (97 to 103 atoms): 167 to 191 s each on 16 vCPUs (AMD EPYC, Intel Xeon).", "r²SCAN optical spectrum in VASP, 4 runs (97 to 103 atoms): 316 to 475 s each on 16 vCPUs (AMD EPYC, Intel Xeon).", "r²SCAN response to a field in VASP (103 atoms): 2,357 s on 16 vCPUs (AMD EPYC).", "r²SCAN+rVV10 force constants in VASP (103 atoms): 445 s on 16 vCPUs (AMD EPYC)."]}